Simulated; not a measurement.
{"formula": "La2SnS5", "space_group": "Pbam", "property": "point defect", "of": {"defect": "Sn on La's site"}, "method": {"name": "r²SCAN supercell at one k-point, searched from several starting structures in PBEsol, corrected for its size, and set against HSE06's band edges", "program": "VASP 6.6.1, with our DFT code for the band edges and the permittivity, and pydefect 0.10.1 for the correction", "known_error": "This sort of defect wasn't checked systematically, but donors' levels deeper than 0.1 eV were 0.4 eV from measured ones on average, and anion vacancies' 0.6 eV; formation energies were 0.5 eV off for Schottky and Frenkel pairs, nearly all in halides, and a like calculation of neutral oxygen vacancies was 0.8 eV off."}, "notes": ["Only the nearest neighbours are listed, so longer bonds may be left out."], "caution": "Some of these results are doubtful; see the notes after them.", "values": {"host_band_gap_eV": 0.59, "stable_charges": null, "transition_levels": [{"charges": "0/-1", "above_valence_band_eV": null, "below_conduction_band_eV": null}], "formation_energy_with_fermi_level_at_valence_band_top_eV": {"0": null, "-1": 1.32}, "formation_energy_with_fermi_level_in_mid_gap_eV": null, "growth_for_these_energies": {"favours_the_defect": "most", "chemical_potentials_from_elements_at_0_K_eV": {"Sn": -0.48, "La": -5.66}, "in_equilibrium_with": ["solid SnS₂ from the Materials Project", "solid Sn₂S₃ from the Materials Project"]}, "opposite_growth": {"chemical_potentials_from_elements_at_0_K_eV": {"Sn": -1.04, "La": -5.81}, "in_equilibrium_with": ["solid La₁₀S₁₉ from the Materials Project", "solid La₂S₃ from the Materials Project"], "adds_to_formation_energy_eV": 0.41}}, "structure": {"cell": {"a": 7.978, "b": 11.352, "c": 4.024}, "sites": [["La", "4g", 0.0742, 0.3312, 0], ["Sn", "2b", 0, 0, 0.5], ["S", "2d", 0, 0.5, 0.5], ["S", "4g", 0.1867, 0.0697, 0], ["S", "4h", 0.1431, 0.7987, 0.5]], "relaxed_in": "r²SCAN", "starting_structure": "a calculated one from the Materials Project"}, "ground_state": {"method": "r²SCAN", "program": "our DFT code", "energy_above_hull_meV_per_atom": 0, "magnetic_order": "none"}, "notes_on_the_results": {"notes": ["Charges from +1 to −1 were calculated, in a supercell of 64 atoms whose images lie 11.3 Å apart. There, at one mean-value k-point, away from Γ, VASP relaxed ten defect structures with PBEsol, and then, with r²SCAN, the best at each charge that the defect held. A relaxation stops, often at its first step in the second functional, once it is predicted to gain under 4 meV more in the first or 8 meV in the second, and that gain is counted. One that runs out of steps may have up to 50 meV left. The size correction (after Kumagai and Oba) uses a static permittivity of 22 to 27 by axis, from our DFT code's perturbation theory with r²SCAN. That functional gives this crystal a direct gap of only 0.31 eV, so the permittivity is a rough one, from a coarse k-mesh that avoids the points of high symmetry.", "Aligned by the mean electrostatic potential, HSE06's valence-band top lies 0.30 eV below r²SCAN's, and its conduction-band bottom 0.08 eV above r²SCAN's, whose gap is 0.21 eV with the supercell's settings. These values leave out spin–orbit coupling, which hardly changes the ground state's gap. Unless it is said below, a deep level stays put while those edges move, so its depth changes by that edge's shift.", "At a charge of −1, it has 5 S at 2.73 to 2.96 Å, where La had 9 S at 2.84 to 3.31 Å (of which 4 S are now 3.37 to 3.60 Å away), and lies 0.4 Å off the site.", "By a count of its electrons it could be a donor, but no run at a positive charge gave a state that is counted. r²SCAN's valence band lies above HSE06's, and may cover a donor level. So any level near that band may be wrong, and a positive charge may be stable. The hole at a charge of 0 may then be deep, so that charge's energy and levels aren't settled. That charge may be the lowest in mid-gap, so the energy there isn't settled.", "These numbers aren't settled, and are only for information. The charges that came out stable are 0 and −1. With the Fermi level at the valence-band top, the formation energy came out at 1.31 eV at a charge of 0. Counted from the valence-band top, the runs put the level (0/−1) at 0.01 eV. In mid-gap the formation energy came out at 1.03 eV.", "The remaining notes are on the crystal's structure and ground state.", "In r²SCAN, a gap as narrow as this crystal's is often half the real one, or less."]}, "run_times": {"this_property": ["Our DFT code, r²SCAN single point (16 atoms, 24 k-points): 13 s on 4 vCPUs (AMD EPYC).", "Our DFT code, HSE06 single point with band energies, 2 runs (16 atoms, 48 k-points): 2.0 min (bands at 1 k-point) and 2.6 min (bands at 4 k-points) on 32 vCPUs (AMD EPYC).", "Our DFT code, r²SCAN single point with band energies (16 atoms, 72 k-points, bands at 4 k-points): 24 s on 4 vCPUs (AMD EPYC).", "Our DFT code, r²SCAN DFPT permittivity and Born charges with their ground state (16 atoms, 30 k-points): 2.5 min on 16 vCPUs (AMD EPYC).", "Our DFT code, r²SCAN DFPT Γ-point phonons with their ground state (16 atoms, 30 k-points): 21 min on 16 vCPUs (AMD EPYC).", "pydefect, finite-size charge corrections, 9 runs: 3 to 4 s each on 4 vCPUs (AMD EPYC), summing to 29 s.", "Its runs, timed or not, include those on the perfect crystal, and any on an element, but not those behind its hull of competing phases."]}}